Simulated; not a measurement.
{"formula": "Pd9AuSb2", "space_group": "P4/mmm", "property": "Bader charges", "method": {"name": "r²SCAN, with Bader's analysis of the density", "program": "our DFT code", "known_error": "In our tests on over 100 crystals, our DFT code's and VASP's mean charges of an element differed by 0.01 e in the median, and by about 0.3 e at most, in perchlorates, where our DFT code's match a calculation with all the electrons."}, "notes": ["Sites are numbered by element in the order of the structure's list, and are given only where an element's atoms differ by 0.05 e or more.", "A Bader charge is not an oxidation state: in a salt it's usually smaller, and in an alloy it also counts how the atoms share the space.", "Our own script averages the atoms' charges, and gives any maximum of the density on a bond between two like atoms of a non-metal or metalloid to those atoms.", "Electrons between the atoms, as in an electride, count as an atom's unless the density has a maximum there.", "The values leave out spin–orbit coupling."], "structure": {"cell": {"a": 4.002, "c": 11.98}, "sites": [["Pd", "1a", 0, 0, 0], ["Pd", "2e", 0, 0.5, 0.5], ["Pd", "2g", 0, 0, 0.3369], ["Pd", "4i", 0, 0.5, 0.1675], ["Au", "1c", 0.5, 0.5, 0], ["Sb", "2h", 0.5, 0.5, 0.3239]], "relaxed_in": "r²SCAN", "starting_structure": "a calculated one from the Alexandria database"}, "values": {"mean_charges_e": {"Pd": -0.13, "Au": -0.21, "Sb": 0.7}, "charges_of_unlike_sites_e": {"Pd1": 0.02, "Pd2": -0.18, "Pd3": -0.2, "Pd4": -0.11}, "mean_basin_volumes_Å3": {"Pd": 15.6, "Au": 17.8, "Sb": 16.8}}, "ground_state": {"method": "r²SCAN", "program": "our DFT code", "energy_above_hull_meV_per_atom": 18, "magnetic_order": "none"}, "run_times": {"this_property": ["Our DFT code, r²SCAN single point with Bader charges (12 atoms, 432 k-points): 35 s on 4 vCPUs (AMD EPYC)."]}}